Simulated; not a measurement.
{"formula": "C16H14N2O3", "space_group": "P-1", "property": "relaxed structure and formation energy", "method": {"name": "r²SCAN+rVV10", "program": "dft", "known_error": "On molecular and organic crystals with hydrogen in our tests, none with a Hubbard U, it put 14 formation energies 0.1 eV per atom below their measured enthalpies, and made volumes 5% too small, on average. Its competing phases and elements may have used any of our builds. Put on one zero, their energies agreed within 0.13 meV per atom in nine of ten, but about one magnetic run in fifty ended in another state."}, "notes": ["The hull is built from a list of measured and predicted phases of these elements, in the same method. Most of those were relaxed by a learned potential and then loosely by DFT, which in a few left the potential's cell as it was.", "The formation energy leaves out zero-point energy, which matters with so much hydrogen, and in our tests those of compounds rich in N–H bonds lay 0.06 to 0.19 eV per atom below their measured enthalpies.", "The cohesive energy is relative to free atoms, and not to free molecules.", "An organic compound can lie far above the hull and still keep, since its bonds change only over high barriers.", "The groups are judged by their atoms' distances, and leave out bonds to metals.", "A label such as C1 counts that element's sites, in the structure's order.", "The formation energy is relative to graphite, H₂ molecules, O₂ molecules and N₂ molecules.", "Our list of phases has no other structure of this formula, so none was compared.", "In a crystal of molecules, the gap in r²SCAN+rVV10 was typically 35 to 45% narrower than by G₀W₀ in our tests."], "caution": "Some of these results are doubtful; see the notes after them.", "structure": {"cell": {"a": 9.243, "b": 9.129, "c": 10.758, "alpha": 71.42, "beta": 71.87, "gamma": 54.69}, "sites": [["C", "2i", 0.0472, 0.1826, 0.4244], ["C", "2i", 0.0637, 0.0186, 0.2309], ["C", "2i", 0.0984, 0.8509, 0.7085], ["C", "2i", 0.1069, 0.7724, 0.6115], ["C", "2i", 0.1783, 0.5695, 0.1414], ["C", "2i", 0.2112, 0.0522, 0.3627], ["C", "2i", 0.219, -0.0298, 0.2693], ["C", "2i", 0.2826, 0.5814, 0.0054], ["C", "2i", 0.2811, 0.2492, 0.675], ["C", "2i", 0.2935, 0.0858, 0.6875], ["C", "2i", 0.2879, 0.2938, 0.7844], ["C", "2i", 0.3135, 0.9669, 0.809], ["C", "2i", 0.3098, 0.174, 0.9056], ["C", "2i", 0.3242, 1.0104, 0.9174], ["C", "2i", 0.3351, 0.7856, 0.8245], ["C", "2i", 0.3913, 0.6492, 0.6365], ["H", "2i", 0.0394, 0.2453, 0.4985], ["H", "2i", 0.0698, -0.0422, 0.1564], ["H", "2i", 0.0395, 0.6842, 0.1459], ["H", "2i", 0.184, 0.4408, 0.1708], ["H", "2i", 0.2393, 0.5755, 0.2108], ["H", "2i", 0.3359, 0.0122, 0.3876], ["H", "2i", 0.3489, 0.8665, 0.226], ["H", "2i", 0.2672, 0.3404, 0.5797], ["H", "2i", 0.2883, 0.0502, 0.6027], ["H", "2i", 0.3392, 0.5792, 0.4932], ["H", "2i", 0.2775, 0.4207, 0.7762], ["H", "2i", 0.3176, 0.2077, 0.9902], ["H", "2i", 0.3447, 0.915, 1.0105], ["H", "2i", 0.4761, 0.6752, 0.8217], ["O", "2i", 0.2355, 0.7563, 0.9523], ["O", "2i", 0.3966, 0.4553, 0.9479], ["O", "2i", 0.443, 0.4429, 0.3748], ["N", "2i", 0.2753, 0.7725, 0.7225], ["N", "2i", 0.2866, 0.6525, 0.5687]], "relaxed_in": "r²SCAN+rVV10", "before_relaxation": {"source": "a measured one from the Crystallography Open Database", "space_group": "P-1", "cell": {"a": 9.031, "b": 9.179, "c": 10.927, "alpha": 71.9, "beta": 71.57, "gamma": 61.98}, "sites": [["C", "2i", 0.0263, 0.2103, 0.4366], ["C", "2i", 0.0385, 0.0849, 0.2266], ["C", "2i", 0.1124, 0.8078, 0.7103], ["C", "2i", 0.1192, 0.7463, 0.606], ["C", "2i", 0.1598, 0.5522, 0.1475], ["C", "2i", 0.1784, 0.1026, 0.372], ["C", "2i", 0.1851, 0.0409, 0.27], ["C", "2i", 0.2698, 0.563, 0.0146], ["C", "2i", 0.3264, 0.1923, 0.6711], ["C", "2i", 0.3271, 0.0364, 0.6879], ["C", "2i", 0.3291, 0.2435, 0.7752], ["C", "2i", 0.329, 0.9314, 0.8095], ["C", "2i", 0.3323, 0.1405, 0.8953], ["C", "2i", 0.3326, 0.9853, 0.9131], ["C", "2i", 0.339, 0.7576, 0.829], ["C", "2i", 0.3892, 0.6364, 0.6382], ["H", "2i", 0.0227, 0.2515, 0.5057], ["H", "2i", 0.0424, 0.0432, 0.1576], ["H", "2i", 0.05, 0.6458, 0.1473], ["H", "2i", 0.1454, 0.4491, 0.1714], ["H", "2i", 0.2128, 0.5546, 0.21], ["H", "2i", 0.2793, 0.0709, 0.3985], ["H", "2i", 0.2901, 0.9684, 0.2292], ["H", "2i", 0.324, 0.2626, 0.5887], ["H", "2i", 0.3262, 0.0021, 0.6166], ["H", "2i", 0.3274, 0.5927, 0.4994], ["H", "2i", 0.3288, 0.3484, 0.7637], ["H", "2i", 0.3344, 0.1751, 0.966], ["H", "2i", 0.3351, 0.9158, 0.9958], ["H", "2i", 0.458, 0.676, 0.8294], ["O", "2i", 0.235, 0.7262, 0.9558], ["O", "2i", 0.3789, 0.448, 0.9631], ["O", "2i", 0.4547, 0.4418, 0.3718], ["N", "2i", 0.2806, 0.7372, 0.729], ["N", "2i", 0.2898, 0.6441, 0.5639]]}}, "values": {"formation_energy_eV_per_atom": -0.202, "energy_above_hull_meV_per_atom": 178, "cohesive_energy_eV_per_atom": 5.18, "band_gap_eV": 3.85, "gap_is_direct": false, "least_direct_gap_eV": 3.87, "density_g_per_cm3": 1.35, "volume_Å3_per_atom": 9.89, "magnetic_order": "none", "covalent_groups_of_non_metals_per_formula_unit": {"C16H14N2O3": 1}, "dimensions_of_bonding": 0, "is_polar": false, "nearest_neighbours_Å": {"H–N": 1.03, "C–H": 1.08, "C–O": 1.21, "C–N": 1.36, "C–C": 1.38}, "neighbours": {"C1, C2, C6, C7, C9, C10, C11, C13 and C14": "1 H at 1.08 Å and 2 C at 1.38 to 1.40 Å (C–C–C 117 to 121°)", "C3 and C4": "2 C at 1.38 to 1.40 Å and 1 N at 1.38 to 1.39 Å", "C5": "3 H (2 at 1.09 and 1 at 1.10 Å) and 1 C at 1.49 Å", "C8": "2 O at 1.21 and 1.36 Å (123° apart) and 1 C at 1.49 Å", "C12": "3 C (2 at 1.39 and 1 at 1.51 Å)", "C15": "1 H at 1.09 Å, 1 N at 1.44 Å, 1 O at 1.44 Å and 1 C at 1.51 Å", "C16": "1 O at 1.24 Å and 2 N at 1.36 and 1.39 Å", "H1, H2, H3, H4, H5, H6, H7, H8, H9, H11, H12, H13 and H14": "1 C at 1.08 to 1.10 Å", "H10": "1 N at 1.03 Å, facing 1 O at 1.72 Å (N–H···O 175°)", "O1": "2 C at 1.36 and 1.44 Å (116° apart)", "O2 and O3": "1 C at 1.21 to 1.24 Å", "N1": "3 C (2 at 1.39 and 1 at 1.44 Å)", "N2": "1 H at 1.03 Å and 2 C at 1.36 and 1.38 Å (C–N–C 110°)"}, "lowest_mixture_of_other_formulas": [{"formula": "C", "share_of_atoms": 0.443}, {"formula": "NH3·H2O", "space_group": "Pbca", "share_of_atoms": 0.4, "formation_energy_eV_per_atom": -0.675}, {"formula": "H2O", "space_group": "R-3", "share_of_atoms": 0.086, "formation_energy_eV_per_atom": -1.067, "structure_is_from": "the Materials Project"}, {"formula": "CH4", "space_group": "I-43m", "share_of_atoms": 0.071, "formation_energy_eV_per_atom": -0.258, "structure_is_from": "the Materials Project"}], "energy_above_that_mixture_meV_per_atom": 178}, "measured": ["Measured at an unlisted temperature: a = 9.031 Å, b = 9.179 Å, c = 10.927 Å, α = 71.90°, β = 71.57° and γ = 61.98° (Zhang et al., The Journal of organic chemistry, 2017; COD 4032333). The relaxed volume is 6.9% smaller. In the measured cell, the relaxed fractional coordinates put the farthest atom 0.84 Å from its measured place."], "notes_on_the_results": {"notes": ["DFT reaches this structure both by itself and after a learned potential has taken the relaxation's first steps. No distortion of lower symmetry was looked for, except any that an order of spins or orbitals brings, so the crystal may be unstable against one.", "The crystal's relaxation moved far from the starting structure.", "Its volume ends 7% smaller than in the measured structure from which it began. The calculation leaves out thermal and zero-point expansion.", "The strongest bonds, judged by their lengths, form separate C₁₆H₁₄O₃N₂ groups, and the shortest contact between those is H–O at 1.72 Å. Between atoms other than H it is O–N at 2.75 Å.", "No moments survive from a start with parallel spins.", "The band gap is indirect, from Γ to a point near k = (−0.21, 0.3, 0.01). The least direct gap lies at a point near k = (0.67, 0.33, 0). Here k is in the reciprocal axes of the conventional cell."]}, "run_times": {"relaxation_and_ground_state": ["The learned potential PET-MAD, first guess at the structure, which DFT may not use (70 atoms): 62 s on 4 vCPUs (Intel Xeon).", "r²SCAN+rVV10 single point, 2 runs (70 atoms, 18 k-points, spin-polarised): 16 to 35 s each on 16 vCPUs (Intel Xeon).", "r²SCAN+rVV10 relaxation, 5 runs (70 atoms): from 17 s (12 k-points, 2 steps) to 57 s (60 k-points, 2 steps) on 16 vCPUs, summing to 2.7 min.", "r²SCAN+rVV10 single point with band energies, 3 runs (70 atoms, 18 k-points): from 15 s (bands at 70 k-points) to 33 s (bands at 15 k-points) on 16 vCPUs, summing to 73 s.", "Together these used 81 vCPU-minutes."]}}